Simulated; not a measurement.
{"film": "amorphous In–Sb oxide (In:Sb = 5:1)", "defect": "one H in an oxygen vacancy", "series": "Single H atoms in oxygen vacancies in amorphous In–Sb oxide (In:Sb = 5:1), from site to site", "method": "Plane-wave PAW DFT in our DFT code, at the one k-point (¼, ¼, ¼) and at the film's own fixed lattice. r²SCAN found the structures, with the middle of a smooth cutoff at 330 eV in the searches and then at 540 eV. HSE06, DD-PBE0 and HISS are single points at those structures, at 510 eV. DD-PBE0 has 1/ε∞ = 0.25 of exact exchange, by the film's calculated ε∞, and HISS is a double range-separated hybrid. An even number of electrons was relaxed without spin, and then tested for a lower magnetic state in r²SCAN, but in the hybrids only at saddles with a narrow gap. \"HSE06, relaxed\" is no single point, but has each structure converged again in HSE06. At each charge DFT relaxed starting structures about the site, and for a full shell that stayed there a learned potential proposed more. The lowest form at the site was taken, which needn't be the lowest in the cell. Where hops were searched, it then settled, step by step, into any lower minimum that it reaches with its electrons kept, either over less than 0.2 eV or, if that minimum is no hop away, by a way no higher than its lowest hop. Values are for the settled form unless they say otherwise. Only forms with the H on metal were searched, and a hydroxyl beside trapped electrons may lie lower, as one did by 1.1 eV in r²SCAN in a cell of amorphous SnO₂. Further electrons count as the defect's if a metal within 4.2 Å of the H has a good share of them, so their trap may be a new bond beside it. Some starts at −1 moved metals, an O or the H by 1 to 3 Å to make room for one, and how fast such a form arises is unknown. The learned potential followed up only the first round of those starts, and only where that gave a new or lower form. A formation energy has the Fermi level at the conduction edge, counts O from ½O₂ and H from ½H₂ at rest, and has Kumagai and Oba's correction for a charge's images. A level (q/q′) is the Fermi level at which those charges tie. Levels are counted from the same method's conduction edge in the perfect cell, with its atoms at rest, so a negative one is in the gap and a positive one in the band. That edge is at Γ, from a 2×2×2 mesh. Electrons that spread over more than a quarter of the atoms are the band's, and give no value. Atoms' shares and charges, lengths and harmonic wavenumbers are r²SCAN's. A free energy adds the ideal gas and three modes for each atom that comes or goes, and no other change in the film's vibrations or edges. To see whether the glass itself had relaxed, each full shell's form was undone, with any missing O put back in the best of up to 25 holes. A form one hop away wasn't, and may include such a gain. It's the end of one of the lowest few hops, and others may end lower. A metal counts as bonded to O and to H within 2.65 and 2.45 Å for In and 2.55 and 2.25 Å for Sb. A bond to O is broken or made if it passes that by 0.15 Å on both sides. Coordinates are in Å from the O, the vacant site, the H or the middle of two H.", "film's_making": "The film is modelled by 6 cubic and periodic cells of 160 atoms, with no surface and no hydrogen of their own. They're fully oxidised (In at +3, Sb at +5), so no cation dopes them, and they have no carriers. A learned potential cooled each from a melt, at 30 K/ps from 1,900 to 700 K, at no pressure. Its cations began mixed at random, and cells so small can't show whether they would separate. 4 more of this film's cells were dropped for an O–O bond. r²SCAN relaxed the cells to zero pressure, though a cube keeps a shear stress, mostly of 1 to 2 GPa, and aged them: it put a vacancy (neutral, and +2) or a proton at each O, or a hydride beside each metal atom, relaxed, undid that and relaxed again, and kept forms that were over 0.04 eV lower with no O–O or metal–metal bond. A wider search can still find lower ones. A sputtered or ALD film isn't made so, and its structure may differ.", "known_errors": "A random sample of defects was repeated, across some tens of amorphous oxides of In or Sn with various other cations. At the same structures, 34 r²SCAN levels differed in VASP by 0.03 eV, and 70 formation energies by 0.05 (root mean squares; 2 and 4% of the gap). From each method's conduction edge, 136 levels lay on average 0.53 eV higher in r²SCAN than in the RPA with G₀W₀'s edge, and 0.38 higher in HSE06 (20 and 14% of G₀W₀'s gap). DD-PBE0's and HISS's differed from the RPA's by 2 and 4% of it (root mean squares), though their gaps are 19 and 23% wider. None of those was a one-electron level, or that of a hydroxyl's own search. The following tests are of the same methods in amorphous In–Ga–Zn oxides, and not in this film. At 34 sites r²SCAN's search was repeated with twice the effort and another seed. Of their 60 forms, 49 kept their energy within 0.05 eV. Seven came out lower, by up to 0.4 eV (about 30% of r²SCAN's gap), and four higher, by up to 0.75. Forms in five compositions were relaxed again in cells eight times as large, in r²SCAN at the lower cutoff and with no new search. Some bare vacancies then gave their electrons to the band, and fell by 0.4 to 1.5 eV (30% of r²SCAN's gap or more), so the small cell can hold forms that a film wouldn't. They were all three neutral ones whose filled level lay within 0.3 eV of the conduction edge, three of 13 from there to 0.7, and seven of nine at +1 within 0.6, but none of 13 deeper forms. With electrons kept at the defect, 39 levels moved by 0.05 eV (root mean square; 4% of that gap), and 81 formation energies by 0.06, but 20 others, in which more than five atoms move over 0.5 Å, by 0.18 (15%). Those tests were made before starts that rearrange the film were added at −1. With about twice the starts, that form's energy then stayed within 0.05 eV at 11 of 16 sites, fell at two, by up to 0.7 eV (about half of r²SCAN's gap), and rose at three, by up to 0.5. In cells eight times as large, 20 forms with two electrons trapped beside one H were relaxed again too. Five of the nine whose filled level lay over r²SCAN's conduction edge or within 0.3 eV of it gave them to the band, but none of 11 deeper ones. With their electrons kept, their levels moved by 0.05 eV (root mean square; 3% of r²SCAN's gap).", "lab_check": "Nothing that this method gives for defects in this film has been checked against measurements. Against six measured amorphous oxides with Sn or Mg, HSE06's gaps were on average 31% too narrow, and HISS's and DD-PBE0's 12 and 15% off (root mean squares). What follows is of the same method in oxides of In, Ga and Zn alone. We found no measured thermodynamic level or formation energy of this defect in an amorphous film, so those and their trends with composition are unchecked. In crystalline ZnO, r²SCAN makes H on an O site a shallow donor, as is observed. Five of hydrogen's harmonic wavenumbers in crystalline ZnO and In₂O₃ were 5.3% from measured ones in r²SCAN (root mean square, with the stretches' anharmonicity taken out), which just misses our bar of 5%. This defect's two were 8% low and 5% high. HSE06's gap of amorphous InGaZnO₄ is 21% under measured ones, and DD-PBE0's and HISS's are 8 to 9% over.", "cell": {"atoms": "In50 Sb10 O100", "side_Å": 12.75, "film's_density_g/cm³": 6.74}, "site": "cell 5, site 125 (In3Sb), an O that was chosen at random, apart from its cell's others", "that_O_in_the_perfect_film": {"its_metals_(and_how_many_O_each_has)": "Sb at 2.01 Å (6 O), In at 2.25 Å (6 O), In at 2.30 Å (6 O), In at 2.39 Å (6 O)", "Bader_charge_e": -1.29, "electron's_potential_energy_over_the_mean_at_O_eV": -0.32, "atoms_within_3.5_Å_xyz": "O 0.00 0.00 0.00; Sb -1.53 -1.23 0.45; In 0.96 0.68 -1.92; In -0.95 2.03 0.53; In 1.91 0.78 1.20; O -1.81 0.35 1.69; O 1.07 2.36 -0.60; O 2.64 -0.05 -0.57; O 0.62 -1.40 -2.30; O -2.35 -0.76 -1.28; O 0.42 1.90 2.24; O -0.82 -2.31 1.91; O -1.17 -2.94 -0.58; In 2.21 -2.16 -0.97; O -2.51 2.11 -0.91"}, "cell's_gap_eV": {"r²SCAN": 0.83, "HSE06": 1.83, "DD-PBE0": 2.52, "HISS": 2.81, "HSE06, relaxed": 1.96}, "calculated_static_permittivity_in_the_correction": 16.4, "charges": [{"charge": "+1", "starting_structures": "28, of which 2 went to another place or bonding", "hydrogen_is": "H on metal", "hydrogen": [{"nearest_O_Å": 2.449, "its_metals": "Sb at 1.74 Å (5 O)", "Bader_charge_e": -0.4}], "has_settled_at_another_O_site": {"its_metals_(and_how_many_O_each_has)": "Sb at 1.98 Å (6 O), In at 2.12 Å (6 O), In at 2.38 Å (6 O), In at 2.44 Å (7 O)", "Bader_charge_e": -1.3, "electron's_potential_energy_over_the_mean_at_O_eV": -0.08}, "from_the_chosen_site_Å": 1.19, "film's_change": {"furthest_move": "O by 1.55 Å", "move_over_0.5_Å": "1 O", "bonds_broken": "2 In–O", "bonds_made": "2 In–O"}, "atoms_within_3.5_Å_xyz": "H 0.00 0.00 0.00; Sb -1.72 -0.25 -0.11; O -1.47 1.17 -1.58; O 2.05 0.91 -1.08; O 1.44 -2.02 0.36; O -1.47 -1.60 1.27; In 1.72 1.81 0.75; O -1.98 1.37 1.07; In 1.78 -1.28 -1.52; O -1.80 -1.74 -1.40; O 0.32 -0.45 -2.90; In 0.49 1.67 -2.54; O 0.12 2.89 1.56; In -0.16 -3.22 0.85; In -1.32 3.09 -0.14; In 2.41 -1.24 2.06; O 2.16 0.79 2.52", "H's_wavenumbers_cm⁻¹": [1770, 910, 679], "formation_energy_eV": {"r²SCAN": 2.23, "HSE06": 2.1, "DD-PBE0": 2.41, "HISS": 2.67, "HSE06, relaxed": 2.15}, "of_which_the_images'_correction_in_r²SCAN_eV": 0.09, "a_lower_form_one_hop_away": {"hop": "from H on metal to a hydroxyl", "barrier_in_r²SCAN_eV": 0.5, "formation_energy_eV": {"r²SCAN": 1.67, "HSE06": 1.4, "DD-PBE0": 1.72, "HISS": 1.97, "HSE06, relaxed": 1.46}}, "formation_energy_at_the_chosen_site,_before_it_settles_eV": {"r²SCAN": 2.42, "HSE06": 2.2, "DD-PBE0": 2.51, "HISS": 2.69}, "to_add_for_a_free_energy_eV": {"for its O, against 0.2 bar of O₂": {"100 °C": -0.39}, "for its H, against 0.05 bar of H₂": {"100 °C": 0.32, "250 °C": 0.45}, "note": "Those two gases can't be in equilibrium together. In H₂, water sets a far lower potential for O, which wasn't calculated."}}, {"charge": "0", "starting_structures": "7, of which 3 gave electrons to the conduction band and 1 trapped their charge elsewhere in the film", "hydrogen_is": "H on metal", "hydrogen": [{"nearest_O_Å": 2.469, "its_metals": "In at 1.86 Å (5 O), In at 1.90 Å (5 O)", "Bader_charge_e": -0.46}], "trapped_electrons": {"of_the_highest_filled_level": "Sb with 5 O has 28% (and gains 0.57 e)"}, "from_the_chosen_site_Å": 1.11, "film's_change": {"furthest_move": "In by 0.76 Å", "move_over_0.5_Å": "1 In", "bonds_broken": "1 In–O", "bonds_made": "1 In–O"}, "trapped_electrons'_Kohn–Sham_level_eV": {"r²SCAN": 0.21, "HSE06": -0.32, "DD-PBE0": -0.98, "HISS": -0.98, "HSE06, relaxed": -0.41}, "formation_energy_eV": {"r²SCAN": 3.92, "HSE06": 3.79, "DD-PBE0": 3.8, "HISS": 4.14, "HSE06, relaxed": 3.82}}, {"charge": "−1", "starting_structures": "77, of which 44 gave electrons to the conduction band and 5 trapped their charge elsewhere in the film", "hydrogen_is": "H on metal", "hydrogen": [{"nearest_O_Å": 2.442, "its_metals": "In at 1.79 Å (4 O), In at 1.89 Å (5 O)", "Bader_charge_e": -0.45}], "trapped_electrons": {"of_the_highest_filled_level": "Sb with 4 O has 27% (and gains 1.08 e)"}, "from_the_chosen_site_Å": 1.35, "film's_change": {"furthest_move": "O by 1.05 Å", "move_over_0.5_Å": "4 O and 1 In", "bonds_broken": "2 In–O and 1 Sb–O", "bonds_made": "2 In–O"}, "atoms_within_3.5_Å_xyz": "H 0.00 0.00 0.00; In -0.63 1.04 1.32; In 1.47 -0.26 -1.16; O -2.15 1.14 -0.19; O 2.19 1.30 0.12; In -1.85 -0.17 -1.90; O 0.04 0.80 -2.58; O -1.96 -1.86 -0.62; O 2.43 -1.29 0.46; Sb -0.88 -2.39 1.19; O 1.00 -2.37 -1.58; O 0.94 0.95 2.90; O -1.55 -0.03 2.84; In 2.55 -0.06 2.02", "H's_wavenumbers_cm⁻¹": [1707, 893, 655], "trapped_electrons'_Kohn–Sham_level_eV": {"r²SCAN": -0.28, "HSE06": -0.94, "DD-PBE0": -1.61, "HISS": -1.63, "HSE06, relaxed": -0.96}, "formation_energy_eV": {"r²SCAN": 4.47, "HSE06": 4.04, "DD-PBE0": 3.74, "HISS": 3.85, "HSE06, relaxed": 4.0}, "of_which_the_images'_correction_in_r²SCAN_eV": 0.07, "to_add_for_a_free_energy_eV": {"for its O, against 0.2 bar of O₂": {"100 °C": -0.39}, "for its H, against 0.05 bar of H₂": {"100 °C": 0.32}, "note": "Those two gases can't be in equilibrium together. In H₂, water sets a far lower potential for O, which wasn't calculated."}}], "level_(+1/−1)_from_the_conduction_edge_eV": {"r²SCAN": 1.12, "HSE06": 0.97, "DD-PBE0": 0.67, "HISS": 0.59, "HSE06, relaxed": 0.92}, "that_level_with_the_lower_forms_one_hop_away_eV": {"r²SCAN": 1.4, "HSE06": 1.32, "DD-PBE0": 1.01, "HISS": 0.94, "HSE06, relaxed": 1.27}, "stable_charge_at_the_conduction_edge,_before_any_hop": {"r²SCAN": "+1", "HSE06": "+1", "DD-PBE0": "+1", "HISS": "+1", "HSE06, relaxed": "+1"}, "those_methods_agree_on_it": true, "formation_energy_of_this_site's_vacancy_with_no_H,_before_any_settling_elsewhere,_by_charge_eV": {"+2": {"r²SCAN": 1.89, "HSE06": 2.05, "DD-PBE0": 2.67, "HISS": 3.33}, "0": {"r²SCAN": 3.19, "HSE06": 3.0, "DD-PBE0": 3.02, "HISS": 3.44, "HSE06, relaxed": 2.98}}, "energy_of_filling_it_from_H₂,_for_each_H,_with_electrons_at_the_conduction_edge_eV": {"from charge 0 to +1": {"r²SCAN": -0.78, "HSE06": -0.8, "DD-PBE0": -0.51, "HISS": -0.75}, "from charge +2 to +1": {"r²SCAN": 0.52, "HSE06": 0.16, "DD-PBE0": -0.16, "HISS": -0.64}}, "notes": ["At charge +1, it settled outside the places or the bonding that were searched, and the values are for where it went.", "At charge 0, in r²SCAN, HSE06 and relaxed HSE06, the highest filled level lies over the conduction edge or within 0.6 eV of it, so in a larger cell the band may take its electrons.", "At charge 0, the program warns of unconfirmed_state in relaxed HSE06.", "At charge −1, in r²SCAN, the highest filled level lies over the conduction edge or within 0.3 eV of it, so in a larger cell the band may take its electrons.", "At charge −1, a start whose charge was trapped further off, and so doesn't count as this defect's, lay 0.8 eV lower in the search."], "note_on_the_runs": "A run of rough relaxations has up to four, with the time of all and the steps of the longest.", "run_times": ["rough r²SCAN relaxations of a search, in our DFT code, 52 runs (160 atoms): 75 to 1,640 s each on 4 vCPUs (AMD EPYC, Intel Xeon).", "relaxations with a learned potential, and not DFT, 2 runs (160 atoms): 7 to 8 s each on one shared H100.", "r²SCAN relaxation and single point, in our DFT code, 5 runs (160 atoms): 178 to 578 s each on 8 vCPUs (AMD EPYC, Intel Xeon).", "single points in HSE06, DD-PBE0, HISS, with the search for lower states, in our DFT code, 5 runs (160 atoms): 592 to 7,550 s each on 16 vCPUs (AMD EPYC, Intel Xeon).", "HSE06 relaxation and single point, in our DFT code, 5 runs (160 atoms): 367 to 2,272 s each on 16 vCPUs (AMD EPYC, Intel Xeon).", "r²SCAN force constants by finite differences, in our DFT code, 3 runs (160 atoms): 165 to 191 s each on 8 vCPUs (AMD EPYC).", "the molecule O₂ in each method, in our DFT code (2 atoms): 82 s on one H200.", "the molecule H₂ in each method, in our DFT code (2 atoms): 65 s on one H200.", "single points in r²SCAN, HSE06, DD-PBE0, HISS, with the search for lower states, in our DFT code (160 atoms): 2,870 s on 32 vCPUs (AMD EPYC).", "single points in HSE06, with the search for lower states, in our DFT code (160 atoms): 44 s on one H100."]}